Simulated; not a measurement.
{"formula": "SrLaAl3O7", "space_group": "Cmm2", "property": "spin–orbit splittings at the band edges", "method": {"name": "r²SCAN with spin–orbit coupling", "program": "dft", "known_error": "In our tests on 11 semiconductors with no atom heavier than tellurium, r²SCAN's split-off energies were typically 5% under the measured ones (in Carrier and Wei, arXiv:cond-mat/0403409), while its gaps are usually too narrow, and its spin splittings have had only one test against measurement (Sakano et al., arXiv:1205.3005)."}, "notes": ["The bands, and so the gap, were made self-consistent with spin–orbit coupling, with no atom moved.", "Coordinates of k are in the reciprocal axes of the conventional cell.", "The remaining notes are on the crystal's structure and ground state.", "The gap in r²SCAN is typically 20 to 30% too narrow, by our tests."], "values": {"r²SCAN_gap_without_the_coupling_eV": 5.1, "r²SCAN_gap_with_the_coupling_eV": 5.09, "valence_top_at": "zone-boundary point k = (0, 1, 0.5)", "conduction_bottom_at": "Γ", "valence_spin_splitting_meV": 0, "valence_spin_splitting_coefficient_α_eV_Å": "under 0.05", "conduction_spin_splitting_meV": 0, "conduction_spin_splitting_coefficient_α_eV_Å": "under 0.05"}, "structure": {"cell": {"a": 11.126, "b": 11.202, "c": 5.23}, "sites": [["Sr", "4d", 0.161, 0, 0], ["La", "4e", 0, 0.3363, 0.0176], ["Al", "4c", 0.25, 0.25, 0.5092], ["Al", "4d", 0.357, 0, 0.547], ["Al", "4e", 0, 0.1431, 0.4715], ["O", "2a", 0, 0, 0.3463], ["O", "2b", 0, 0.5, 0.6904], ["O", "4d", 0.3664, 0, 0.215], ["O", "4e", 0, 0.1496, 0.8021], ["O", "8f", 0.1238, 0.2134, 0.3189], ["O", "8f", 0.2082, 0.3742, 0.6951]], "relaxed_in": "r²SCAN", "starting_structure": "a calculated one from the Materials Project"}, "ground_state": {"method": "r²SCAN", "program": "dft", "energy_above_hull_meV_per_atom": 2, "magnetic_order": "none"}, "notes_on_the_results": {"notes": ["Without the coupling, neither edge is a threefold level that lies clear of the other bands, so no split-off energy is given.", "Spins at the valence edge: the band's two branches lie within 1 meV of each other. Near the zone-boundary point k = (0, 1, 0.5) they have no splitting that is linear in k, or one with a coefficient under 0.05 eV Å. The fit gives about 0.013, which is too small to be resolved here.", "Spins at the conduction edge: the band's two branches lie within 1 meV of each other. Near Γ they have no splitting that is linear in k, or one with a coefficient under 0.05 eV Å."]}, "run_times": {"this_property": ["r²SCAN+SOC single point with band energies (24 atoms, 24 k-points, with a search for the band edges over many further k-points): 70 s on 16 vCPUs (AMD EPYC)."]}}